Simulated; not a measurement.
{"formula": "Ba5In4Te4S7", "space_group": "Imm2", "property": "lattice thermal conductivity", "of": {"temperature_K": 300}, "method": {"name": "the phonons' Boltzmann equation with three-phonon, four-phonon and isotope scattering, and wave-like tunnelling between branches, on forces from r²SCAN+rVV10", "program": "The DFT code, phono3py 4.13 and FourPhonon 1.3, with our own scripts for the force constants", "known_error": "In our test of r²SCAN near 300 K on 44 crystals that are bonded in three dimensions, it lay typically 13% above single crystals' measured values and 50% above polycrystals', and one in ten was off by a factor of 2."}, "notes": ["The conductivity is a mean over directions, for the perfect lattice as it is at 0 K, whether or not that survives to this temperature.", "The force constants were fitted to the forces in 70 randomly displaced supercells, with Born charges found by perturbation theory with r²SCAN.", "The strongest bonds set the cubic forces' share, which says little of a loosely held atom.", "The carriers' medians are weighted by the heat that each mode carries, and that of the free path needn't be the product of the other two. These medians follow whichever modes still carry the heat, so more scattering can raise them.", "The carriers' speed along a direction is only its part that way, and the figures that name no direction are of the mean.", "Branches are counted from the lowest at each wavevector.", "The phonons' mesh has 330 wavevectors, and a listed mode's share of the heat is that of all its equivalent wavevectors together. The modes nearest Γ also stand for the longer waves that the mesh misses, so their shares, and those of the lowest frequencies, depend on the mesh.", "Tunnelling between branches is in the conductivity, and is left out of the shares of the heat and of the medians.", "The grains' walls are taken to scatter every phonon. The values by axis within one grain have the bulk crystal's tunnelling.", "An element's sites are numbered in the order in which the structure lists them.", "Wavevectors q are in the reciprocal axes of the conventional cell. After ≡ comes the shortest equivalent one.", "The values leave out spin–orbit coupling.", "The remaining notes are on the crystal's structure and ground state.", "The gap in r²SCAN+rVV10 is typically 20 to 30% too narrow, by our tests."], "values": {"conductivity_W_per_m_K": 1.4, "conductivity_by_axis_W_per_m_K": {"a": 2.3, "b": 0.76, "c": 0.98}, "isotopically_pure_conductivity_W_per_m_K": 1.4, "conductivity_in_100_nm_grains_W_per_m_K": 1.1, "conductivity_by_axis_within_one_100_nm_grain_W_per_m_K": {"a": 1.9, "b": 0.57, "c": 0.78}, "frequency_below_which_heat_is_carried_in_100_nm_grains_cm-1": {"50%": 41, "90%": 103}, "percent_of_heat_by_the_lowest_three_branches_in_100_nm_grains": 34, "lattice_thermal_diffusivity_mm2_per_s": 1.1, "isochoric_heat_capacity_MJ_per_m3_K": 1.25, "heat_carriers": {"median_free_path_nm": 18, "median_speed_km_per_s": 1.4, "median_lifetime_ps": 12, "percent_of_heat_capacity_that_carries_half_the_heat": 1.6}, "heat_carriers_along_the_best_direction": {"median_speed_km_per_s": 1.1, "median_lifetime_ps": 11, "percent_of_heat_capacity_that_carries_half_the_heat": 1.9}, "heat_carriers_along_the_worst_direction": {"median_speed_km_per_s": 1.2, "median_lifetime_ps": 16, "percent_of_heat_capacity_that_carries_half_the_heat": 0.28}, "frequency_below_which_heat_is_carried_cm-1": {"50%": 37, "90%": 89}, "percent_of_heat_by_frequency_cm-1": {"0 to 20": 19, "20 to 40": 37, "40 to 60": 21, "60 to 80": 10, "80 to 100": 4, "100 to 120": 1, "120 to 140": 0, "140 to 160": 1, "160 to 180": 2, "over 180": 4}, "percent_of_heat_by_branch": {"1": 15, "2": 16, "3": 9, "4": 13, "5": 5, "6": 7, "7 to 60": 35}, "modes_that_carry_the_most_heat": [{"branch": 4, "at": "q = (1/11, 1/3, 0)", "equivalent_wavevectors": 4, "frequency_cm-1": 28, "speed_km_per_s": 3.5, "lifetime_ps": 18, "percent_of_heat": 2.5}, {"branch": 3, "at": "q = (0, 1/3, 0)", "equivalent_wavevectors": 2, "frequency_cm-1": 9, "speed_km_per_s": 3.3, "lifetime_ps": 110, "percent_of_heat": 2.1}, {"branch": 1, "at": "q = (1/11, 1/3, 0)", "equivalent_wavevectors": 4, "frequency_cm-1": 14, "speed_km_per_s": 1.9, "lifetime_ps": 50, "percent_of_heat": 2.1}, {"branch": 4, "at": "q = (1/11, 0, 0)", "equivalent_wavevectors": 2, "frequency_cm-1": 26, "speed_km_per_s": 3.5, "lifetime_ps": 26, "percent_of_heat": 2.1}, {"branch": 6, "at": "q = (1/11, 1/3, 1/5)", "equivalent_wavevectors": 8, "frequency_cm-1": 39, "speed_km_per_s": 2.6, "lifetime_ps": 13, "percent_of_heat": 1.9}, {"branch": 2, "at": "q = (1/11, 1/3, 0)", "equivalent_wavevectors": 4, "frequency_cm-1": 16, "speed_km_per_s": 2.1, "lifetime_ps": 33, "percent_of_heat": 1.7}, {"branch": 2, "at": "q = (0, 1/3, 1/5)", "equivalent_wavevectors": 4, "frequency_cm-1": 18, "speed_km_per_s": 1.8, "lifetime_ps": 30, "percent_of_heat": 1.6}, {"branch": 2, "at": "q = (1/11, 2/3, 0)", "equivalent_wavevectors": 4, "frequency_cm-1": 17, "speed_km_per_s": 1.8, "lifetime_ps": 49, "percent_of_heat": 1.4}], "heat_capacity_weighted_anharmonic_linewidth_percent_of_frequency": 1.9, "cubic_forces_at_classical_thermal_displacements_percent_of_harmonic": 20, "four_phonon_percent_of_heat_carrying_phonons_scattering": 12, "tunnelling_percent_of_conductivity": 8}, "structure": {"cell": {"a": 4.391, "b": 39.104, "c": 7.361}, "sites": [["Ba", "2a", 0, 0, 0], ["Ba", "4d", 0, 0.1134, 0.1506], ["Ba", "4d", 0, 0.1846, 0.6505], ["In", "4d", 0, 0.302, 0.6298], ["In", "4d", 0, 0.4458, 0.0092], ["Te", "4d", 0, 0.0893, 0.6524], ["Te", "4d", 0, 0.2407, 0.0633], ["S", "2b", 0, 0.5, 0.1831], ["S", "4d", 0, 0.3418, 0.8835], ["S", "4d", 0, 0.3474, 0.3977], ["S", "4d", 0, 0.4476, 0.6744]], "relaxed_in": "r²SCAN+rVV10", "starting_structure": "a measured one from the Crystallography Open Database"}, "ground_state": {"method": "r²SCAN+rVV10", "program": "dft", "energy_above_hull_meV_per_atom": 1, "magnetic_order": "none"}, "notes_on_the_results": {"notes": ["The conductivity would be 16% higher without four-phonon scattering, and 3% lower in the relaxation-time approximation.", "Our own correction for the longest sound waves, which phono3py's mesh samples poorly, gives 7% of the conductivity.", "Tunnelling isn't calculated again for the mean values without four-phonon scattering, with one isotope of each element and in grains, but is held at 0.11 W/(m K).", "By the fitted force constants, the lowest optical mode at Γ is 20 cm⁻¹, moving the atoms mostly along c, with 47% of its kinetic energy on Ba (22% on Ba2 and 22% on Ba3), 22% on Te (21% on Te1), 20% on In (13% on In1) and 11% on S; and the lowest mode of the waves that double the cell, at the zone-boundary point q = (0, 0, 1) ≡ (0, 1, 0), is 11 cm⁻¹, moving the atoms mostly along c, with 36% of its kinetic energy on Ba (19% on Ba3 and 16% on Ba2), 33% on Te (20% on Te2 and 12% on Te1), 21% on In (16% on In1) and 10% on S. Under 40 cm⁻¹ the fit can be off by tens of cm⁻¹, and can hide a weak instability.", "A separate calculation of its harmonic spectrum, by frozen waves, found no imaginary mode at its own wavevectors."]}, "run_times": {"this_property": ["Drawing of randomly displaced supercells: 2 s on 4 vCPUs (AMD EPYC).", "r²SCAN+rVV10 single point, 74 runs: from 13 s (60 atoms, 4 k-points) to 66 s (100 atoms, 8 k-points) on 16 vCPUs (AMD EPYC), summing to 35 min.", "r²SCAN DFPT permittivity and Born charges with their ground state (20 atoms, 40 k-points, 360-point k-mesh for the density and further k-points of its own for the field's response): 5.7 min on 16 vCPUs (Intel Xeon).", "phono3py and FourPhonon, phonon Boltzmann transport with three-phonon scattering and randomly sampled four-phonon processes, after a fit of force constants to given forces (20 atoms, 330 three-phonon q-points): 5.2 min on 16 vCPUs (Intel Xeon).", "Together these used 12 vCPU-hours."]}}